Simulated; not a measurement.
{"formula": "CeHf3O8", "space_group": "P1", "property": "spin–orbit splittings at the band edges", "method": {"name": "r²SCAN with spin–orbit coupling", "program": "dft", "known_error": "In our tests on 11 semiconductors with no atom heavier than tellurium, r²SCAN's split-off energies were typically 5% under the measured ones (in Carrier and Wei, arXiv:cond-mat/0403409), while its gaps are usually too narrow, and its spin splittings have had only one test against measurement (Sakano et al., arXiv:1205.3005)."}, "notes": ["The bands, and so the gap, were made self-consistent with spin–orbit coupling, with no atom moved.", "Coordinates of k are in the reciprocal axes of the conventional cell.", "The remaining notes are on the crystal's structure and ground state.", "The gap in r²SCAN is typically 20 to 30% too narrow, by our tests.", "With spin–orbit coupling a gap in r²SCAN is usually too narrow, so it needn't be nearer the real one than the gap without."], "caution": "Some of these results are doubtful; see the notes after them.", "structure": {"cell": {"a": 5.154, "b": 5.175, "c": 5.311, "alpha": 91.42, "beta": 90.39, "gamma": 91.58}, "sites": [["Ce", "1a", 0, 0, 0], ["Hf", "1a", 0.0246, 0.5139, 0.4563], ["Hf", "1a", 0.4815, 0.5132, 0.9538], ["Hf", "1a", 0.4838, 0.0194, 0.513], ["O", "1a", 0.2192, 0.2694, 0.705], ["O", "1a", 0.244, 0.7559, 0.74], ["O", "1a", 0.2951, 0.7592, 0.2535], ["O", "1a", 0.2996, 0.2706, 0.2233], ["O", "1a", 0.6626, 0.1782, 0.8456], ["O", "1a", 0.7218, 0.6904, 0.6495], ["O", "1a", 0.8116, 0.6293, 0.1434], ["O", "1a", 0.8166, 0.1615, 0.365]], "relaxed_in": "r²SCAN", "starting_structure": "an ordered model of a disordered alloy, made by putting other elements into a structure from the Materials Project or the Crystallography Open Database and relaxing it with the learned potential PET-OMat"}, "values": {"r²SCAN_gap_without_the_coupling_eV": 2.2, "r²SCAN_gap_with_the_coupling_eV": 2.08, "valence_top_at": "near k = (0.02, 0.01, 0.01)", "conduction_bottom_at": "near k = (0.37, 0.29, 0.25)", "valence_spin_splitting_meV": 2, "valence_spin_splitting_coefficient_α_eV_Å": 0.07, "conduction_spin_splitting_meV": 50}, "ground_state": {"method": "r²SCAN", "program": "dft", "energy_above_hull_meV_per_atom": 56, "magnetic_order": "none"}, "notes_on_the_results": {"notes": ["r²SCAN's gap with the coupling, 2.08 eV, is well under HSE06's with spin–orbit coupling, 3.54, which can make the spin splittings many times too large.", "Without the coupling, the conduction edge at the zone-boundary point k = (0.5, −0.5, 0.5) has three levels within 179 meV. With it, the second pair of levels there lies 147 meV higher than the first, and the third 240 meV higher. The closest fit to one threefold level has a split-off energy of 146 meV. That doesn't count as a value, since they may be unrelated f levels of Ce.", "Without the coupling, the valence edge isn't a threefold level that lies clear of the other bands, so it gets no split-off energy.", "Spins at the valence edge: the band's two branches lie 2.1 meV apart. The edge lies 0.024 Å⁻¹ from Γ, where time reversal makes them meet, and under 1 meV higher than the band there. Near Γ they part by 2αk, with a linear coefficient α of 0.07 eV Å along [1 0 2] and next to nothing across it. The spins mix Rashba's pattern with Dresselhaus's. Their component along any one axis makes up at most 90% of their squared length, with each direction of k weighted by its splitting squared. By the same measure, Rashba's pattern makes up 38%.", "Spins at the conduction edge: the band's two branches lie 50 meV apart, with their spins roughly along [3 −2 −1]. The edge is a valley away from the k-points at which time reversal makes them meet, so it has no linear coefficient. Of such points the band comes nearest to the edge at the zone-boundary point k = (0.5, −0.5, 0.5), 18 meV higher, near which its branches part by 2αk, with α of 0.08 eV Å roughly along [1 3 2] and next to nothing across it."]}, "run_times": {"this_property": ["r²SCAN+SOC single point with band energies (12 atoms, 72 k-points, with a search for the band edges over many further k-points): 3.6 min on 16 vCPUs (AMD EPYC)."]}}